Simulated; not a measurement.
{"material": "amorphous Si₇₆La₂₄ oxide", "nominal_atomic_percent": {"La": 8.33, "O": 65.28, "Si": 26.39}, "how_its_cells_were_made": "The learned potential PET-MAD-S 1.6 cooled 6 melts of about 98 atoms (starting temperature 3300 to 4400 K) at 73 to 96 K/ps, with its pressure corrected to DFT's, to 45% of their starting temperature, and then to 300 K in a few ps. VASP, in r²SCAN+rVV10 without spin, then relaxed each glass's atoms and volume at 0 K. Springs kept the hot anions from pairing. So fast a quench leaves more disorder than a real glass has, and the composition may really crystallise or unmix.", "cell": "Number 2 of 6. One cell's values scatter about the glass's.", "atoms_in_the_cell": {"La": 8, "O": 64, "Si": 26}, "structure": {"method": "A learned potential's quench, last relaxed in r²SCAN+rVV10 by our DFT code.", "cubic_cell_side_angstrom": 11.3, "positions_angstrom": {"La": [[4.38, 2.28, 8.75], [8.64, 2.23, 3.59], [0.46, 11.29, 4.77], [1.95, 7.6, 4.45], [2.41, 9.27, 7.81], [8.64, 2.62, 10.31], [6.91, 7.5, 5.51], [1.05, 4.32, 3.19]], "O": [[9.25, 5.28, 11.11], [1.28, 1.83, 0.73], [0.13, 10.78, 1.0], [10.99, 9.15, 8.24], [1.71, 7.07, 7.65], [0.45, 5.58, 0.67], [10.05, 4.03, 3.98], [5.24, 3.42, 7.1], [7.09, 5.98, 1.11], [7.81, 11.19, 2.45], [4.96, 11.21, 5.64], [1.29, 2.38, 8.48], [11.28, 6.22, 4.19], [6.4, 7.45, 7.87], [0.2, 8.19, 1.01], [5.16, 4.16, 1.33], [9.88, 9.52, 2.71], [3.08, 0.04, 1.47], [8.6, 6.16, 4.95], [9.38, 0.25, 5.24], [9.16, 9.03, 6.29], [3.71, 8.84, 0.9], [9.26, 11.12, 7.88], [1.1, 0.08, 7.02], [5.08, 6.26, 2.84], [9.85, 2.71, 8.33], [6.14, 2.9, 10.42], [4.26, 9.82, 3.34], [5.88, 0.81, 8.05], [7.49, 0.14, 11.1], [2.9, 0.51, 4.25], [5.54, 10.56, 1.19], [11.0, 1.37, 2.84], [4.31, 8.21, 9.62], [0.44, 4.65, 7.68], [2.07, 6.67, 2.26], [6.21, 1.77, 1.54], [5.04, 9.66, 7.76], [3.92, 2.18, 0.17], [9.37, 9.87, 10.16], [0.43, 8.94, 5.79], [7.96, 9.11, 0.93], [5.64, 4.93, 4.97], [4.75, 6.48, 0.21], [11.17, 3.84, 10.14], [1.62, 2.63, 4.76], [4.42, 7.24, 5.09], [0.12, 0.14, 9.43], [2.98, 5.2, 4.26], [6.76, 9.23, 9.83], [10.47, 6.87, 7.07], [11.14, 6.4, 9.53], [1.12, 9.55, 3.15], [2.25, 7.21, 10.91], [9.93, 1.57, 0.42], [9.38, 5.97, 2.41], [2.92, 9.59, 5.59], [3.01, 2.49, 2.57], [2.8, 0.28, 8.93], [7.17, 10.41, 6.42], [7.45, 8.8, 3.62], [4.42, 2.6, 4.77], [7.02, 2.68, 5.08], [8.28, 3.62, 1.54]], "Si": [[4.11, 10.13, 1.75], [5.42, 2.81, 0.54], [1.32, 0.75, 8.47], [2.8, 1.6, 1.22], [3.79, 7.68, 11.07], [0.37, 6.24, 7.98], [7.89, 9.84, 10.79], [8.76, 10.64, 6.4], [3.83, 10.56, 4.72], [5.73, 8.53, 8.78], [9.76, 5.65, 4.0], [5.53, 5.74, 1.4], [0.03, 9.49, 1.96], [4.46, 5.84, 4.31], [8.49, 5.19, 1.31], [11.19, 1.06, 1.25], [5.77, 10.94, 7.01], [8.26, 9.54, 2.51], [1.28, 6.98, 0.93], [10.82, 5.32, 10.67], [11.28, 3.36, 8.55], [6.76, 0.28, 1.26], [10.59, 8.44, 6.78], [5.66, 3.38, 5.54], [10.26, 10.42, 8.95], [3.03, 2.15, 4.2]]}}, "density": {"method": "The volume that VASP's r²SCAN+rVV10 gave after the learned potential's quench.", "known_error": "It was 4% from the measured density (root mean square) in 45 oxide glasses and dense films.", "g_per_cm3": 3.3}, "thermal_conductivity": {"method": "Calculated by the harmonic theory of Allen and Feldman, in r²SCAN+rVV10 without spin, by our plane-wave PAW DFT code. That relaxed the cell's atoms again at its volume, to 0.003 eV/Å, and found its force constants by perturbation theory, at 500 eV and Γ. They were interpolated to 4×4×4 wavevectors, with the long-ranged forces of the Born charges. A mode's diffusivity sums its couplings to the others by the heat flux, and we gave that sum's delta function a Gaussian's standard deviation of 1.4 meV, which is four spacings of the lower half of the modes. The modes have Bose–Einstein statistics, and the structure is frozen at every temperature. Anharmonicity, the long free paths of sound waves, any electrons' heat and a film's interfaces are left out.", "known_error": "It usually reads low, and it failed its check on films. For about 55 bulk oxide glasses at room temperature, it gave a median 0.8 of the measured value, and 0.65 to 1.1 for eight in ten. About a quarter of those were measured as diffusivities, which we multiplied by our own heat capacities. For 19 oxide and nitride films the median was 0.8 too, but that range was 0.5 to 1.6, and it predicted the changes between one laboratory's films no better than assuming none. In–Zn and In–Ga–Zn oxides read 0.45 to 0.75, and no oxide of Hf or Zr could be checked. Other temperatures are nearly unchecked, and the cold values can be much lower still, as Si₃N₄'s was at 100 K.", "at_300_k_w_per_m_k": 0.643, "along_x_y_and_z_at_300_k_w_per_m_k": [0.725, 0.664, 0.539], "by_temperature_w_per_m_k": {"100 K": 0.353, "150 K": 0.464, "200 K": 0.542, "250 K": 0.599, "300 K": 0.643, "400 K": 0.704, "500 K": 0.744, "600 K": 0.77}}, "dielectric_response": {"method": "Perturbation theory in r²SCAN+rVV10 by our DFT code, on a shifted 2×2×2 mesh, with the ions' part from the harmonic modes at Γ. One soft mode can dominate that part in a cell.", "known_error": "These weren't themselves checked against measurements. In 356 oxide cells both constants were a median 2% above those of a method in VASP, whose static constant erred by about 25% against measured oxides. That one was 1.6 to 1.8 times too high for five of nine films with much La or Zr, and only 0.4 to 0.6 of the four highest measured constants, those of Nb₂O₅, SrTa₂O₆, LaLuO₃ and a bismuth borate.", "electronic_dielectric_constant": 2.61, "static_dielectric_constant": 7.61, "mean_born_charges_e": {"La": 3.86, "O": -1.8, "Si": 3.23}}, "run_times": ["r²SCAN+rVV10 relaxation, perturbation theory with a field and Allen–Feldman sums in our DFT code (98 atoms): 465 s on 16 vCPUs (AMD EPYC)."]}